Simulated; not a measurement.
{"formula": "Cu2WO5", "space_group": "C2/m", "property": "altermagnetism and spin splitting", "method": {"name": "r²SCAN", "program": "dft", "known_error": "Its classing of a given order agreed with a second analysis for all 137 antiferromagnets in our tests, so it is as sure as the calculated order and structure."}, "notes": ["The values leave out spin–orbit coupling.", "The remaining notes are on the crystal's structure and ground state.", "r²SCAN can choose the wrong magnetic order, or give one to a crystal that really has none."], "caution": "The crystal's structure or ground state is in some doubt; see the notes after the results.", "values": {"is_altermagnet": false, "largest_spin_moment_within_a_sphere_μB": 0.64, "best_other_order_less_best_altermagnet_meV_per_magnetic_atom": -5.9}, "structure": {"cell": {"a": 9.528, "b": 6.509, "c": 8.098, "beta": 121.19}, "sites": [["Cu", "4e", 0.25, 0.25, 0], ["Cu", "4i", 0.0577, 0, 0.198], ["W", "4i", 0.4089, 0, 0.6898], ["O", "4i", 0.1545, 0, 0.034], ["O", "4i", 0.2571, 0, 0.4403], ["O", "4i", 0.3198, 0, 0.8324], ["O", "8j", 0.0364, 0.275, 0.7511]], "relaxed_in": "r²SCAN", "starting_structure": "a calculated one from the Open Quantum Materials Database"}, "ground_state": {"method": "r²SCAN", "program": "dft", "energy_above_hull_meV_per_atom": 69, "magnetic_order": "antiferromagnetic"}, "notes_on_the_results": {"notes": ["In the calculated order, spins are parallel out to 2.80 Å, and opposed in half of the Cu1–Cu2 pairs at 2.99 Å and in all of the Cu1–Cu1 pairs at 3.25 Å. An element's sites are numbered as they come in the structure. The real crystal's pattern can be another.", "It isn't an altermagnet, since a translation takes one spin's atoms to the other's, which makes the two spins' bands the same at every k-point. Of the orders that were searched, the best altermagnet lies 5.9 meV per Cu higher. That compares the best order of each sort on the structure and k-points of the search's rougher runs, and so leaves out what each gains by relaxing.", "The remaining notes are on the crystal's structure and ground state.", "In its magnetic order, a distortion shifts atoms by up to 0.02 Å, which is averaged out in the structure that is given.", "Without a U, the gap in r²SCAN of a compound with moments on an open d shell can be several times too narrow."]}}